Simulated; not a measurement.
{"formula": "Sc3Cu2Ga3", "space_group": "Cmcm", "property": "Bader charges", "method": {"name": "r²SCAN, with Bader's analysis of the density", "program": "our DFT code", "known_error": "In our tests on over 100 crystals, our DFT code's and VASP's mean charges of an element differed by 0.01 e in the median, and by about 0.3 e at most, in perchlorates, where our DFT code's match a calculation with all the electrons."}, "notes": ["Sites are numbered by element in the order of the structure's list, and are given only where an element's atoms differ by 0.05 e or more.", "A Bader charge is not an oxidation state: in a salt it's usually smaller, and in an alloy it also counts how the atoms share the space.", "Our own script averages the atoms' charges, and gives any maximum of the density on a bond between two like atoms of a non-metal or metalloid to those atoms.", "Electrons between the atoms, as in an electride, count as an atom's unless the density has a maximum there."], "structure": {"cell": {"a": 4.114, "b": 9.873, "c": 13.617}, "sites": [["Sc", "4c", 0, 0.143, 0.25], ["Sc", "8f", 0, 0.4127, 0.1095], ["Cu", "8f", 0, 0.2934, 0.6021], ["Ga", "4c", 0, 0.8519, 0.25], ["Ga", "8f", 0, 0.1175, 0.0395]], "relaxed_in": "r²SCAN", "starting_structure": "a calculated one from the Alexandria database"}, "values": {"mean_charges_e": {"Sc": 1.55, "Cu": -0.92, "Ga": -0.94}, "charges_of_unlike_sites_e": {"Ga1": -1.46, "Ga2": -0.68}, "mean_basin_volumes_Å3": {"Sc": 12.0, "Cu": 18.4, "Ga": 21.8}}, "ground_state": {"method": "r²SCAN", "program": "our DFT code", "energy_above_hull_meV_per_atom": 17, "magnetic_order": "none"}, "run_times": {"this_property": ["Our DFT code, r²SCAN single point with Bader charges (16 atoms, 384 k-points): 27 s on 16 vCPUs (AMD EPYC)."]}}